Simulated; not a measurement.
{"fragment": "Cl", "formula": "Cl", "covered_by": "F*, 8 in the cell, or 5.1 a nm²", "face": "IrSi(011)", "about": "Part of a network of reactions for the thermal atomic layer deposition of IrSi on itself. The slab was cut from the crystal at rev-vdW-DF2's lattice (a = 5.556, b = 3.295, c = 6.265 Å), and is 7.4 Å thick, with its lowest 50% of atoms held and Si outermost. In rev-vdW-DF2 it had the lowest surface energy, by only 1 to 3%, of 38 endings of 9 low-index faces that aren't polar, each in its smallest cell, at chemical potentials midway between those of the film's equilibria with its two neighbouring solids. In rev-vdW-DF2's tests of this slab with Cl, CO and an adatom, a finer k-mesh than the energies' moved an energy of adsorption by up to 0.03 eV (1.6%), and more held layers by 0.07 eV (4.1%), where the percentages are of those energies' mean size.", "method": "Plane-wave PAW DFT in our DFT code. rev-vdW-DF2 made the structures and vibrations, from starts that learned potentials proposed, and r²SCAN+rVV10, optB88-vdW and RPBE are single points on those structures. optB88-vdW is close kin to rev-vdW-DF2, so their agreement shows little. RPBE has no dispersion, so it binds large fragments too weakly, to the slab and to each other. A star marks what is adsorbed. Energies are electronic, with no zero-point energy unless they say so. PET-MAD ran with D3 dispersion. The slab is Ir48Si48, with its lowest 48 atoms held, in a cell of 1.57 nm² by 22.5 Å, with a dipole correction. Its k-mesh is 2×2 shifted for structures and 2×2 shifted for energies, which are extrapolated from a Gaussian smearing of 0.2 eV. Each energy had a search for lower electronic states. rev-vdW-DF2's also tested for a magnet, and the other methods have spin only where it found one. In a bond or a structure the slab's atoms are marked (s) and the layer's (l), and z is from the slab's highest atom under the layer alone. Atoms count as bonded within 1.22 times the sum of their covalent radii plus 0.1 Å, and hollows of different stacking aren't told apart. Wavenumbers are with the slab held still, so by the reduced mass the stretch of a bond to one of its atoms is too low, by up to about half where that atom is much the lighter. The layer is held still too, so the stretch of a heavy atom's bond to one of its light atoms can be several times too low. The layer's copies are spectators, and whatever the equation names is added to them. Every structure has that same count, which stay whole on the slab but are arranged anew, and its energy is taken against the layer alone, as its own search arranged it, which needn't be the lowest way. What is added can squeeze the spectators into the rest of a small cell, which can cost more than on a wide face at this coverage. Only a metal atom that is added, bare or in a complex, may bond to spectators, and not if one of its ligands is their like. Any other bond to one counts as another species, and so as another step. Whether such a layer would form, or last at a process's temperature, isn't tested here.", "the_layer_alone_in_rev-vdW-DF2": {"copies_by_their_bonds": {"F to 1 Si": 8}}, "known_errors": ["Against 9 binding energies of H, O and small molecules on Ru, Rh and Ir, derived from measurements, the mean absolute error was 0.33 eV (29% of the mean size) in rev-vdW-DF2, 0.49 (43%) in r²SCAN+rVV10, 0.33 (29%) in optB88-vdW and 0.29 (25%) in RPBE. In rev-vdW-DF2, all of them were too strong. RPBE's error is mostly that of NH₃ and two alkanes, which it binds too weakly or not at all. In rev-vdW-DF2, 7 differences between them of over 0.2 eV (0.61 on average) were 25% off, and 100% had the right sign. So rev-vdW-DF2 missed our pass mark (0.2 eV and 25%, with differences under 50% off and 85% right in sign). Trends between faces are barely tested. No measured case had a halogen, a precursor or a large ligand, or was on Mo or a compound.", "That check is of clean faces. Among spectators only two values were checked, water's binding among O on Ru and CO's barrier to burning among O on Rh (with 0.44 of a layer, against the measured 0.5), and the mean absolute error was 0.18 eV (20% of the mean size) in rev-vdW-DF2, 0.33 (37%) in r²SCAN+rVV10, 0.18 (21%) in optB88-vdW and 0.27 (30%) in RPBE. These are too few for a pass.", "A lower arrangement may exist. A fragment that is no step's reactant has seldom had such a start.", "Of 161 random states and tops on covered faces, a search twice as long from another seed found one lower by over 0.1 eV for 29 (18%), by 1.12 eV at most, and only a higher one for 25. It found one for 1 of the 2 that had none.", "In 14 random cases with no spin in the narrower cells, VASP's r²SCAN+rVV10 gave the saddles' heights over their two ends within 0.008 eV of this program's on average (1.0% of their mean size), and 0.04 eV at worst."], "search": "The learned potential PET-MAD relaxed 60 starts, and then 32 changes to the lowest. Another learned potential relaxed the lowest again. DFT relaxed 2 of the proposed structures.", "reaction": "Cl(g) → Cl*", "its_energy_eV": {"covered": {"rev-vdW-DF2": -2.84, "r²SCAN+rVV10": -2.86, "optB88-vdW": -2.83, "RPBE": -2.18, "range": "0.68 eV, 25% of their mean size (0.03 eV without RPBE)", "signs": "agree"}, "clean": {"rev-vdW-DF2": -3.65, "r²SCAN+rVV10": -3.8, "optB88-vdW": -3.61, "RPBE": -3.3}}, "rise_from_the_clean_face_eV": {"rev-vdW-DF2": 0.81, "r²SCAN+rVV10": 0.94, "optB88-vdW": 0.77, "RPBE": 1.11, "range": "0.34 eV, 37% of their mean size (0.17 eV without RPBE)", "signs": "agree"}, "in_rev-vdW-DF2": {"bonded": "Cl to 2 Ir", "bonded_on_the_clean_face": "Cl to 1 Si", "bonds_to_the_slab_Å": {"Cl1–Ir(s)": [2.45, 2.48]}, "bader_charge_e": -0.32, "work_function_eV": {"the_layer_alone": 6.68, "with_it": 6.66}, "wavenumbers_cm-1": "101 183 255", "to_the_nearest_spectators_Å": ["Cl1–F(l) 2.96", "Cl1–F(l) 3.32", "Cl1–F(l) 3.65"], "structure_Å": "Cl1 0.00 0.00 1.14; Ir(s) 1.21 -0.34 -1.00; Ir(s) -1.41 0.74 -0.72; F(l) 1.05 -2.73 1.62; F(l) -1.10 3.10 1.64; F(l) 3.62 -0.01 1.60"}, "run_times": ["a search for a fragment's layers with the learned potential PET-MAD (120 atoms): 2,787 s on 16 vCPUs (AMD EPYC).", "anneals by molecular dynamics, and relaxations with a learned potential, and not DFT (104 atoms): 129 s on one shared H100.", "relaxations with a learned potential, and not DFT, 2 runs (104 to 105 atoms): 1 to 2 s each on one shared H100.", "rev-vdW-DF2 relaxation of a slab in our DFT code, 3 runs (104 to 105 atoms): 112 to 250 s each on 16 vCPUs (AMD EPYC, Intel Xeon).", "rev-vdW-DF2 single point on a slab in our DFT code, with a search for lower electronic states, 3 runs (104 to 105 atoms): 74 to 324 s each on 16 vCPUs (AMD EPYC, Intel Xeon).", "a search for a fragment's poses with the learned potential PET-MAD (97 atoms): 116 s on 16 vCPUs (Intel Xeon).", "a search for a fragment's poses among spectators with the learned potential PET-MAD (105 atoms): 217 s on 16 vCPUs (Intel Xeon).", "r²SCAN+rVV10 single point on a slab in our DFT code, with a search for lower electronic states, 2 runs (104 to 105 atoms): 170 to 434 s each on 16 vCPUs (AMD EPYC, Intel Xeon).", "optB88-vdW single point on a slab in our DFT code, with a search for lower electronic states, 2 runs (104 to 105 atoms): 47 to 54 s each on 16 vCPUs (AMD EPYC, Intel Xeon).", "RPBE single point on a slab in our DFT code, with a search for lower electronic states, 2 runs (104 to 105 atoms): 49 to 114 s each on 16 vCPUs (AMD EPYC, Intel Xeon).", "rev-vdW-DF2 force constants of an adsorbate by finite differences in our DFT code (105 atoms): 110 s on 16 vCPUs (AMD EPYC)."]}